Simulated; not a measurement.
{"formula": "Sc3Ru2Pd", "space_group": "P4/mmm", "property": "electric field gradients and quadrupole couplings", "method": {"name": "r²SCAN", "program": "our DFT code", "known_error": "In our tests on 74 crystals, 83 quadrupole couplings of various elements lay typically 10% from the measured ones, and within 25% four times in five, though small ones can be far off."}, "notes": ["The gradients are for atoms at rest. Vzz is the tensor's principal value of largest size. A coupling is the size of eQVzz/h, for the isotope's tabulated quadrupole moment Q (Stone, IAEA, INDC(NDS)-0833, 2021). A site's number counts its element's sites in the structure's order.", "The gradient at Pd is what is left of large parts that cancel. In our repeats of gradients over 0.3 × 10²¹ V/m² that passed our other checks, our DFT code's and VASP's sizes differed by over a quarter at 3 of 36 sites of Pd and 12 of 55 of Pt."], "caution": "Some of these results are doubtful; see the notes after them.", "structure": {"cell": {"a": 3.232, "c": 9.615}, "sites": [["Sc", "1a", 0, 0, 0], ["Sc", "2g", 0, 0, 0.3225], ["Ru", "2h", 0.5, 0.5, 0.1686], ["Pd", "1d", 0.5, 0.5, 0.5]], "relaxed_in": "r²SCAN", "starting_structure": "a calculated one from the Open Quantum Materials Database"}, "values": {"sites": {"Sc1": {"Vzz_1e21_V_per_m2": -0.17, "asymmetry": 0.0, "Vzz_axis": "along c (towards a neighbouring Sc)", "isotope": "45Sc", "quadrupole_coupling_size_MHz": 0.92, "highest_NQR_line_MHz": 0.197}, "Sc2": {"Vzz_1e21_V_per_m2": 1.19, "asymmetry": 0.0, "Vzz_axis": "along c", "isotope": "45Sc", "quadrupole_coupling_size_MHz": 6.31, "highest_NQR_line_MHz": 1.35}, "Ru": {"Vzz_1e21_V_per_m2": 2.27, "asymmetry": 0.0, "isotope": "101Ru", "quadrupole_coupling_size_MHz": 25.2, "highest_NQR_line_MHz": 7.56}, "Pd": {"Vzz_1e21_V_per_m2": -6.04, "asymmetry": 0.0, "isotope": "105Pd", "quadrupole_coupling_size_MHz": 96.3, "highest_NQR_line_MHz": 28.9}}}, "ground_state": {"method": "r²SCAN", "program": "our DFT code", "energy_above_hull_meV_per_atom": 0, "magnetic_order": "none"}, "notes_on_the_results": {"notes": ["At Ru and Pd, a coarser mesh of k-points may change the gradient by up to a quarter, or by 0.04 × 10²¹ V/m² where it is small."]}, "run_times": {"this_property": ["Our DFT code, r²SCAN single point with electric field gradients (6 atoms, 3,888 k-points): 13 s on 16 vCPUs (AMD EPYC).", "Our DFT code, r²SCAN single point with electric field gradients (6 atoms, 1,960 k-points): 19 s on 4 vCPUs (AMD EPYC).", "Together these used 4.7 vCPU-minutes."]}}